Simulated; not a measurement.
{"fragment": "H", "formula": "H", "covered_by": "CO*, 9 in the cell, or 7.8 a nm²", "face": "NiSi₂(111)", "about": "Part of a network of reactions for the thermal atomic layer deposition of NiSi2 on itself. The slab was cut from the crystal at rev-vdW-DF2's lattice (a = 5.437 Å), and is 10.9 Å thick, with its lowest 50% of atoms held and Si outermost. In rev-vdW-DF2 it had the lowest surface energy of 18 endings of 9 low-index faces that aren't polar, each in its smallest cell, at chemical potentials midway between those of the film's equilibria with its two neighbouring solids. In rev-vdW-DF2's tests of this slab with Cl, CO and an adatom, a finer k-mesh than the energies' moved an energy of adsorption by up to 0.02 eV (2.5%), a wider cell (where the site was the same) by 0.009 eV (1.1%), and more held layers by 0.01 eV (1.2%), where the percentages are of those energies' mean size.", "method": "Plane-wave PAW DFT in our DFT code. rev-vdW-DF2 made the structures and vibrations, from starts that learned potentials proposed, and r²SCAN+rVV10, optB88-vdW and RPBE are single points on those structures. optB88-vdW is close kin to rev-vdW-DF2, so their agreement shows little. RPBE has no dispersion, so it binds large fragments too weakly, to the slab and to each other. A star marks what is adsorbed. Energies are electronic, with no zero-point energy unless they say so. PET-MAD ran with D3 dispersion. The slab is Ni36Si72, with its lowest 54 atoms held, in a cell of 1.15 nm² by 27.5 Å, with a dipole correction. Its k-mesh is 2×2 shifted for structures and 3×3 shifted for energies, which are extrapolated from a Gaussian smearing of 0.2 eV. Each energy had a search for lower electronic states. rev-vdW-DF2's also tested for a magnet, and the other methods have spin only where it found one. In a bond or a structure the slab's atoms are marked (s) and the layer's (l), and z is from the slab's highest atom under the layer alone. Atoms count as bonded within 1.22 times the sum of their covalent radii plus 0.1 Å, and hollows of different stacking aren't told apart. Wavenumbers are with the slab held still, so by the reduced mass the stretch of a bond to one of its atoms is too low, by up to about half where that atom is much the lighter. The layer is held still too, so the stretch of a heavy atom's bond to one of its light atoms can be several times too low. The layer's copies are spectators, and whatever the equation names is added to them. Every structure has that same count, which stay whole on the slab but are arranged anew, and its energy is taken against the layer alone, as its own search arranged it, which needn't be the lowest way. What is added can squeeze the spectators into the rest of a small cell, which can cost more than on a wide face at this coverage. Only a metal atom that is added, bare or in a complex, may bond to spectators, and not if one of its ligands is their like. Any other bond to one counts as another species, and so as another step. Whether such a layer would form, or last at a process's temperature, isn't tested here.", "the_layer_alone_in_rev-vdW-DF2": {"copies_by_their_bonds": {"C to 1 Si": 5, "C to 1 Ni and 1 Si": 4}}, "known_errors": ["Against 9 binding energies of H, O and small molecules on Ru, Rh and Ir, derived from measurements, the mean absolute error was 0.33 eV (29% of the mean size) in rev-vdW-DF2, 0.49 (43%) in r²SCAN+rVV10, 0.33 (29%) in optB88-vdW and 0.29 (25%) in RPBE. In rev-vdW-DF2, all of them were too strong. RPBE's error is mostly that of NH₃ and two alkanes, which it binds too weakly or not at all. In rev-vdW-DF2, 7 differences between them of over 0.2 eV (0.61 on average) were 25% off, and 100% had the right sign. So rev-vdW-DF2 missed our pass mark (0.2 eV and 25%, with differences under 50% off and 85% right in sign). Trends between faces are barely tested. No measured case had a halogen, a precursor or a large ligand, or was on Mo or a compound.", "That check is of clean faces. Among spectators only two values were checked, water's binding among O on Ru and CO's barrier to burning among O on Rh (with 0.44 of a layer, against the measured 0.5), and the mean absolute error was 0.18 eV (20% of the mean size) in rev-vdW-DF2, 0.33 (37%) in r²SCAN+rVV10, 0.18 (21%) in optB88-vdW and 0.27 (30%) in RPBE. These are too few for a pass.", "A lower arrangement may exist. A fragment that is no step's reactant has seldom had such a start.", "Of 161 random states and tops on covered faces, a search twice as long from another seed found one lower by over 0.1 eV for 29 (18%), by 1.12 eV at most, and only a higher one for 25. It found one for 1 of the 2 that had none.", "In 14 random cases with no spin in the narrower cells, VASP's r²SCAN+rVV10 gave the saddles' heights over their two ends within 0.008 eV of this program's on average (1.0% of their mean size), and 0.04 eV at worst."], "search": "The learned potential PET-MAD relaxed 121 starts, and then 64 changes to the lowest. Some were set aside, as two spectators came within bonding distance (19 starts); it bonded to a spectator (3 starts); a spectator rose out of contact with the slab (1 start). Another learned potential relaxed the lowest again. DFT relaxed 4 of the proposed structures.", "reaction": "0.5 H2(g) → H*", "its_energy_eV": {"covered": {"rev-vdW-DF2": -0.29, "r²SCAN+rVV10": -0.42, "optB88-vdW": -0.29, "RPBE": -0.17, "range": "0.25 eV, 85% of their mean size (0.13 eV without RPBE)", "signs": "agree"}, "clean": {"rev-vdW-DF2": -0.28, "r²SCAN+rVV10": -0.42, "optB88-vdW": -0.3, "RPBE": -0.22}}, "rise_from_the_clean_face_eV": {"rev-vdW-DF2": 0.0, "r²SCAN+rVV10": 0.0, "optB88-vdW": 0.01, "RPBE": 0.04, "range": "0.04 eV, of values near zero (0.01 eV without RPBE)", "signs": "too near zero to tell"}, "in_rev-vdW-DF2": {"bonded": "H to 1 Si", "bonded_on_the_clean_face": "H to 1 Si", "bonds_to_the_slab_Å": {"H1–Si(s)": [1.5]}, "bader_charge_e": -0.58, "work_function_eV": {"the_layer_alone": 5.31, "with_it": 5.36}, "wavenumbers_cm-1": "594 615 2052", "to_the_nearest_spectators_Å": ["H1–O(l) 2.64", "H1–O(l) 2.77", "H1–C(l) 3.37"], "structure_Å": "H1 0.00 0.00 1.20; Si(s) 0.17 -0.09 -0.29; O(l) 0.98 -2.33 1.98; O(l) 2.61 0.50 2.01; C(l) -3.33 -0.47 1.44"}, "doubts": ["Some of these results are doubtful; see the notes after them."], "notes_on_the_results": {"doubts": ["The layer itself may not last. In rev-vdW-DF2 a structure of it in which two copies came within bonding distance lay 0.56 eV lower, and was set aside."]}, "run_times": ["a search for a fragment's layers with the learned potential PET-MAD (144 atoms): 4,482 s on 16 vCPUs (AMD EPYC).", "anneals by molecular dynamics, and relaxations with a learned potential, and not DFT (126 atoms): 130 s on one shared H100.", "relaxations with a learned potential, and not DFT, 2 runs (126 to 127 atoms): 2 s each on one shared H100.", "rev-vdW-DF2 relaxation of a slab in our DFT code, 8 runs (126 to 127 atoms): 105 to 413 s each on 16 vCPUs (AMD EPYC).", "rev-vdW-DF2 single point on a slab in our DFT code, with a search for lower electronic states, 3 runs (126 to 127 atoms): 56 to 514 s each on 16 vCPUs (AMD EPYC, Intel Xeon).", "a search for a fragment's poses with the learned potential PET-MAD (109 atoms): 85 s on 16 vCPUs (AMD EPYC).", "a search for a fragment's poses among spectators with the learned potential PET-MAD (127 atoms): 909 s on 16 vCPUs (Intel Xeon).", "r²SCAN+rVV10 single point on a slab in our DFT code, with a search for lower electronic states, 2 runs (126 to 127 atoms): 221 to 286 s each on 16 vCPUs (AMD EPYC).", "optB88-vdW single point on a slab in our DFT code, with a search for lower electronic states, 2 runs (126 to 127 atoms): 61 to 97 s each on 16 vCPUs (AMD EPYC).", "RPBE single point on a slab in our DFT code, with a search for lower electronic states, 2 runs (126 to 127 atoms): 78 to 98 s each on 16 vCPUs (AMD EPYC, Intel Xeon).", "rev-vdW-DF2 force constants of an adsorbate by finite differences in our DFT code (127 atoms): 111 s on 16 vCPUs (AMD EPYC)."]}